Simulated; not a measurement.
{"formula": "Cs3K3SrI8", "space_group": "R-3m", "property": "orbital make-up of the electronic states", "method": {"name": "r²SCAN+rVV10, with Löwdin's projections of the states", "program": "our DFT code", "known_error": "In our tests on 61 crystals, our DFT code and VASP agreed within 0.05 eV on a centre and 1 point on a share nine times in ten, but another choice of orbitals often changes a share by 10 to 60% of itself, and typically moves a centre by 0.1 eV, or by 0.3 for an early metal's d and 0.7 for a metal's p."}, "notes": ["Our DFT code projects the states on free atoms' orbitals, made orthogonal by Löwdin's method, and our own script averages over energy, so counts and shares are approximate.", "A shell's centre is the mean energy of the middle 80% of its filled states, over all its element's atoms, and its marks are the means around their 10% and 90% points. Its count includes its share of the bonds, so a formally empty shell has one too.", "Energies are from the valence-band top, and states are counted down to −17 eV. A shell may have gaps between its marks, so its centre is a mean and needn't be a level. Weight in a distant band can pull a mark far out, and the centre too.", "The shares of the highest filled and the lowest empty state are means over any states that are degenerate with them. Those within 0.3 eV can differ, since a flatter band nearby can outweigh that state.", "The empty d shell of Sr is projected on for the shares, and not for the counts.", "The empty d shell of Cs isn't projected on, so the other atoms' shares take in part of that weight.", "The d shell of Sr is wide enough to take in part of the neighbours' states, so its weight in the filled states can be too high.", "These states are calculated without spin–orbit coupling, which would split Cs 5p and I 5p.", "The remaining notes are on the crystal's structure and ground state.", "The gap of a halide in r²SCAN+rVV10 is typically 25 to 35% too narrow, by our tests.", "With spin–orbit coupling a gap in r²SCAN+rVV10 is usually too narrow, so it needn't be nearer the real one than the gap without."], "caution": "Some of these results are doubtful; see the notes after them.", "structure": {"cell": {"a": 10.06, "c": 26.497}, "sites": [["Cs", "9d", 0.5, 0, 0.5], ["K", "9e", 0.5, 0, 0], ["Sr", "3a", 0, 0, 0], ["I", "6c", 0, 0, 0.2591], ["I", "18h", 0.1565, 0.8435, 0.0701]], "relaxed_in": "r²SCAN+rVV10", "starting_structure": "a calculated one from the Alexandria database"}, "values": {"filled_shells": {"Cs 5p": {"electrons_per_atom": 6.0, "centre_eV": -6.96, "lower_mark_eV": -7.0, "upper_mark_eV": -6.9}, "K 3p": {"electrons_per_atom": 6.0, "centre_eV": -12.23, "lower_mark_eV": -12.3, "upper_mark_eV": -12.2}, "I 5p": {"electrons_per_atom": 5.8, "centre_eV": -0.54, "lower_mark_eV": -1.1, "upper_mark_eV": -0.2}}, "shares_within_0.3_eV_of_the_valence_band_top_percent": {"I 5p": 98, "the rest": 2}, "shares_within_0.3_eV_of_the_conduction_band_bottom_percent": {"Sr 4d": 3, "I 5p": 3, "the rest": 94}, "shares_of_the_highest_filled_state_percent": {"I 5p": 99, "the rest": 1}, "shares_of_the_lowest_empty_state_percent": {"Sr 4d": 1, "I 5p": 1, "the rest": 98}}, "ground_state": {"method": "r²SCAN+rVV10", "program": "our DFT code", "energy_above_hull_meV_per_atom": 33, "magnetic_order": "none"}, "notes_on_the_results": {"notes": ["The highest energy at which Cs 5p holds most of the states is −6.83 eV, and the next band begins 5.35 eV above that. The highest energy at which K 3p holds most of the states is −12.18 eV, and the next band begins 1.30 eV above that.", "The rest of the states lies in shells that aren't named, such as most elements' outer s, or in no orbital, as between the atoms. At the conduction-band bottom it is so large that the named shells are a poor description. Most metals' empty p shells aren't projected on, so their neighbours' counts and shares take in part of that weight."]}, "run_times": {"this_property": ["Our DFT code, r²SCAN+rVV10 single point with density of states, 2 runs (15 atoms, 3×3×3 k-mesh, 7×7×7 k-mesh for the density of states): 54 to 67 s each on 16 vCPUs (Intel Xeon).", "Of these, the runs added for the analysis of the shells (methods run: r²SCAN+rVV10) used 18 vCPU-minutes.", "Of these, the runs added for the analysis of the band edges (methods run: r²SCAN+rVV10) used 14 vCPU-minutes.", "A calculation may also rest on runs that weren't added for it."]}}